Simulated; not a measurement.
{"formula": "Cs5SiP3", "space_group": "Pnma", "property": "band gap", "method": {"name": "HSE06, without phonons or spin–orbit coupling, but for the values that name the coupling", "program": "dft", "known_error": "In our tests on 150 semiconductors to which it gave 1 to 4 eV, HSE06 missed the measured gap by 0.3 eV on average, and was up to about 1 eV too narrow in ionic ones."}, "notes": ["HSE06's band edges were sought on its k-mesh, at points where the ground state's bands lie at or near their edges, and where its own levels pointed to a narrower gap. So a place that symmetry doesn't fix is usually taken from those bands, and is only rough.", "Coordinates of k are in the reciprocal axes of the conventional cell."], "values": {"band_gap_eV": 1.5, "gap_type": "indirect", "valence_top_at": "near k = (0, 0, 0.33)", "conduction_bottom_at": "near k = (0, 0.47, 0)", "least_direct_gap_eV": 1.76, "least_direct_gap_at": "near k = (0, 0.44, 0.16)", "band_gap_with_spin_orbit_eV": 1.51}, "structure": {"cell": {"a": 14.034, "b": 5.961, "c": 15.394}, "sites": [["Cs", "4c", 0.0468, 0.25, 0.1543], ["Cs", "4c", 0.0625, 0.25, 0.4529], ["Cs", "4c", 0.1199, 0.25, 0.6884], ["Cs", "4c", 0.2762, 0.25, 0.2966], ["Cs", "4c", 0.3543, 0.25, 0.5513], ["Si", "4c", 0.2604, 0.25, 0.9367], ["P", "4c", 0.1062, 0.25, 0.9152], ["P", "4c", 0.3066, 0.25, 0.0723], ["P", "4c", 0.3634, 0.25, 0.8292]], "relaxed_in": "r²SCAN+rVV10", "starting_structure": "a measured one from the Crystallography Open Database"}, "ground_state": {"method": "r²SCAN+rVV10", "program": "dft", "energy_above_hull_meV_per_atom": 0, "band_gap_eV": 1.07, "magnetic_order": "none"}, "notes_on_the_results": {"notes": ["The gap with spin–orbit coupling is HSE06's, plus the 0.01 eV that the coupling adds to the gap in r²SCAN on this structure."]}, "run_times": {"this_property": ["HSE06 single point with band energies (36 atoms, 4 k-points, bands at 9 k-points): 94 s on 32 vCPUs (AMD EPYC).", "r²SCAN single point (36 atoms, 8 k-points): 29 s on 4 vCPUs (AMD EPYC).", "r²SCAN single point (36 atoms, 32 k-points): 19 s on 16 vCPUs (AMD EPYC).", "r²SCAN single point with band energies, 3 runs (36 atoms, 8 k-points): from 26 s (bands at 21 k-points) to 41 s (bands at 24 k-points) on 16 vCPUs (AMD EPYC), summing to 95 s.", "r²SCAN+SOC single point with band energies (36 atoms, 8 k-points, with a search for the band edges over many further k-points): 2.0 min on 16 vCPUs (AMD EPYC).", "Together these used 1.9 vCPU-hours.", "Of these, the runs added for a study of the band edges with spin–orbit coupling (methods run: r²SCAN, r²SCAN+SOC) used 64 vCPU-minutes.", "A calculation may also rest on runs that weren't added for it."]}}